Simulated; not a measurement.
{"formula": "Gd2H2ICl3", "space_group": "P3m1", "property": "refractive index and optical absorption", "method": {"name": "r²SCAN+rVV10 by independent particles, moved to HSE06's gap, without excitons, local fields, phonons or spin–orbit coupling", "program": "dft", "known_error": "We have no test on magnets, and in our tests on 54 other crystals with direct gaps over 1.2 eV, it missed the refractive index measured below the gap by 3% on average."}, "notes": ["In a magnet one shift for all transitions is crude, and those within an ion's own shell, which colour many such crystals, are missing. Local fields would lower the index and the absorption most for light polarised perpendicular to its layers. In our tests on four layered semiconductors, that index less the one within the layers was 0.2 to 0.6 too high, so a large birefringence may be half the real one, and a small one many times too small or of the wrong sign. If p, d or f levels of I form a band edge, spin–orbit coupling mixes them, which can brighten a weak or forbidden transition, though not one that parity forbids, and can shrink the spread between polarisations. r²SCAN+rVV10 misplaces the f levels of Gd, so the transitions from or to them are unreliable.", "Spin–orbit coupling, which is left out, narrows the band gap by an estimated 0.46 eV, and may move the onsets by as much.", "The onsets rest on HSE06's gap, which is too narrow in such halides, and leave out excitons, which lower a real edge and so take back part of that error. In our tests on five, that gap lay from 1.5 eV under the measured edge of absorption to 0.3 above it.", "The remaining notes are on the crystal's structure and ground state.", "The gap of a halide in r²SCAN+rVV10 is typically 25 to 35% too narrow, by our tests.", "With spin–orbit coupling a gap in r²SCAN+rVV10 is usually too narrow, so it needn't be nearer the real one than the gap without.", "r²SCAN+rVV10 can choose the wrong magnetic order, or give one to a crystal that really has none."], "values": {"refractive_index_at_long_wavelengths": 2.01, "electronic_permittivity": 4.06, "refractive_index_at_589_nm": 2.06, "refractive_index_at_589_nm_by_polarisation": {"across c": 2.09, "along c": 2.0}, "birefringence_at_long_wavelengths": 0.086, "birefringence_at_589_nm": 0.097, "abbe_number": 31, "onset_of_direct_absorption_at_1_per_μm_eV": 4.44, "onset_above_band_gap_eV": 0.38, "onset_of_direct_absorption_at_10_per_μm_eV": 5.36, "direct_absorption_at_589_nm_per_μm": 0, "efficiency_of_an_ideal_solar_cell_0.5_μm_thick_by_direct_absorption_percent": 0.0}, "structure": {"cell": {"a": 3.849, "c": 13.543}, "sites": [["Gd", "1a", 0, 0, 0], ["Gd", "1a", 0, 0, 0.4702], ["H", "1b", "1/3", "2/3", 0.4705], ["H", "1c", "2/3", "1/3", 0.9957], ["I", "1b", "1/3", "2/3", 0.8384], ["Cl", "1b", "1/3", "2/3", 0.1267], ["Cl", "1c", "2/3", "1/3", 0.3422], ["Cl", "1c", "2/3", "1/3", 0.5987]], "relaxed_in": "r²SCAN+rVV10", "starting_structure": "a calculated one from the Open Quantum Materials Database"}, "ground_state": {"method": "r²SCAN+rVV10", "program": "dft", "energy_above_hull_meV_per_atom": 10, "magnetic_order": "antiferromagnetic"}, "notes_on_the_results": {"notes": ["Every transition is moved up by 1.48 eV, which makes the least direct gap 4.06 eV, as in HSE06. That is also its band gap.", "The transition across r²SCAN+rVV10's least direct gap is forbidden or nearly so: its Kane energy 2|p|²/m is under 0.01 eV. The first transition at that point whose mean Kane energy is 1 eV or more lies 1.37 eV higher.", "Direct absorption that is under 1 per μm, but can still matter in a thick piece, begins at the least direct gap of 4.06 eV.", "Some polarisation reaches 1 per μm at 4.43 eV, and at 4.58 eV all of them do, a spread of 0.15 eV. By axis, it is first reached at 4.43 eV across c and 4.58 eV along c.", "Up to 11 eV, the mean ε₂, smoothed by 0.1 eV, has peaks of 5.7 at 7.5 eV, 6.1 at 8.3 eV and 6.2 at 9.3 eV."]}, "run_times": {"this_property": ["HSE06 single point with band energies (16 atoms, 30 k-points, bands at 6 k-points, spin-polarised): 2.7 min on 16 vCPUs (Intel Xeon).", "r²SCAN+rVV10 single point with independent-particle optics (16 atoms, 144 k-points, 190 bands, k·p interpolation between the k-points, spin-polarised): 3.5 min on 16 vCPUs (Intel Xeon).", "r²SCAN+rVV10 single point with independent-particle optics (16 atoms, 144 k-points, 1 k-point for the optics, 79 empty bands, spin-polarised): 1.7 min on 16 vCPUs (Intel Xeon).", "Together these used 2.1 vCPU-hours."]}}